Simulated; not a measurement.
{"material": "NbAu₂ on CdS(0001)", "family": "metallic compounds on III–V and II–VI semiconductors", "design": {"semiconductor": "CdS", "face": "(0001)", "contact": "NbAu2"}, "name": "NbAu₂ on CdS(0001)", "semiconductor": "CdS", "semiconductor_face": "(0001)", "contact": "NbAu2", "contact_structure": "relaxed from COD 1510446", "contact_space_group": "P6/mmm", "spin": "none, so any magnetic order is left out", "terminating_element": null, "segregated_element": null, "method": "Periodic cells of alternating semiconductor and contact, each with two interfaces and its own orientation of the contact, which takes the strain. The learned potential PET-MAD chose each cell's endings and arrangement. Our DFT code then relaxed all but the semiconductor's middle in r²SCAN (PAW, 480 eV). A barrier joins r²SCAN's Fermi level to the bulk's HSE06 band edges through the electrostatic potential in that middle, with spin–orbit coupling in the valence edge. It is the named face's, and the interface energy is the mean of that face's and the opposite one's. The interface energy is against the bulk semiconductor and the strained contact, whose strain energy is the learned potential's, at the chemical potentials given, which are in the middle of any range that is left free, and against the pure element for any added atoms. That with no reservoir has each cell at the potentials that favour it least, of those that the two crystals allow. A relaxation has settled once its forces are under 0.12 eV/Å and the next step promises under 0.03 eV, or once they are under 0.35 eV/Å and two steps have gained under 0.03 eV.", "check_against_measurements": {"summary": "This method failed its comparison with measurements on such contacts. Against 47 published barriers of cleanly laid contacts on III–V crystals, nearly all pure metals and two on an antimony-covered face, it was 0.30 eV off (root mean square), and 0.19 eV too low on average. The difference between two contacts on one crystal was 0.22 eV off, which is worse than the 0.17 eV of predicting none, though the difference between two semiconductors under one metal did beat that. These compounds, the ordered alloys and interface energies are unchecked. So these values are this method's, and aren't known to be a real contact's.", "properties": {}}, "notes": ["on this polar face the barrier is rough, as the potential's slope in the semiconductor's middle is followed in a straight line to the face", "every interface is clean and at 0 K; the search lets the outer 3 to 4 Å of each crystal mix, which for a reactive metal can take up most or all of the contact, as that may be only 11 Å thick", "the search is short and can miss the lowest arrangement, and the barriers have no image lowering or band bending", "the k-mesh is shifted to leave out the zone's centre, so states at a band's very edge aren't sampled; a negative barrier means that the Fermi level lies in the band, and its size is rough", "VASP supplied the band edges' small steps from the k-mesh to the true extrema, and the spin–orbit shift", "the search could add or remove outer atoms, so the element that meets the contact needn't be the one that usually ends this face", "the comparison with measurements above has no II–VI crystal; in a separate one, electron barriers on ZnS, ZnTe and CdTe were nearly 0.4 eV too low"], "caution": "Some of these results are doubtful; see the notes after them.", "electron_barrier_eV": -0.23, "hole_barrier_eV": 2.39, "hse06_band_gap_eV": 2.16, "interface_energy_J_per_m2": 0.79, "interface_energy_with_no_reservoir_J_per_m2": 1.33, "values_are": "means over the cells", "cells_without_a_result": 0, "barrier_standard_error_eV": 0.14, "barrier_standard_error_is": "from these cells' scatter", "chemical_potentials_against_the_elements_eV": {"Cd": -0.81, "S": -0.81, "Nb": -0.25, "Au": -0.13}, "cells": [{"contact_face": "(10-10)", "contact_strains_percent": [1.5, -0.5], "area_angstrom2": 90.4, "formula": "Au56Cd42Nb29S48", "electron_barrier_eV": 0.12, "hole_barrier_eV": 2.04, "interface_energy_J_per_m2": 0.69, "rough_electron_barrier_at_the_opposite_face_eV": 0.75, "k_mesh": [4, 2, 1], "largest_force_eV_per_angstrom": 0.145, "relaxation_settled": true, "thickest_mixed_layer_angstrom": 0.0, "contact_atoms": 85, "contact_atoms_over_3.6_angstrom_from_the_semiconductors": 64, "structure_from_the_learned_potential": {"lattice_angstrom": [[0.0, 7.223, 0.0], [-12.511, 0.0, 0.0], [1.432, 2.528, 42.031]], "species": ["Nb", "Nb", "Nb", "Nb", "Nb", "Nb", "Nb", "Au", "Au", "Au", "Au", "Au", "Au", "Au", "Au", "Au", "Au", "Au", "Au", "Au", "S", "S", "S", "S", "S", "S", "Cd", "Cd", "Cd", "Cd", "Cd", "Cd", "S", "S", "S", "S", "S", "S", "Cd", "Cd", "Cd", "Cd", "Cd", "Cd", "S", "S", "S", "S", "S", "S", "Cd", "Cd", "Cd", "Cd", "Cd", "Cd", "S", "S", "S", "S", "S", "S", "Cd", "Cd", "Cd", "Cd", "Cd", "Cd", "S", "S", "S", "S", "S", "S", "Cd", "Cd", "Cd", "Cd", "Cd", "Cd", "S", "S", "S", "S", "S", "S", "Cd", "Cd", "Cd", "Cd", "Cd", "Cd", "S", "S", "S", "S", "S", "S", "Cd", "Cd", "Cd", "Cd", "Cd", "Cd", "S", "S", "S", "S", "Nb", "Au", "S", "S", "Nb", "Nb", "Nb", "Nb", "Nb", "Nb", "Nb", "Au", "Au", "Au", "Au", "Au", "Au", "Au", "Au", "Au", "Au", "Au", "Au", "Au", "Au", "Nb", "Nb", "Nb", "Nb", "Nb", "Nb", "Nb", "Au", "Au", "Au", "Au", "Au", "Au", "Au", "Au", "Au", "Au", "Au", "Au", "Au", "Au", "Nb", "Nb", "Nb", "Nb", "Nb", "Nb", "Nb", "Au", "Au", "Au", "Au", "Au", "Au", "Au", "Au", "Au", "Au", "Au", "Au", "Au", "Au"], "cartesian_positions_angstrom": [[-5.617, 5.709, -17.049], [-10.896, 4.794, -17.052], [-8.999, 2.697, -17.05], [-3.724, 3.619, -17.055], [-0.157, 6.787, -16.977], [-1.959, 1.619, -16.98], [-7.31, 0.589, -16.965], [-10.04, 0.368, -15.748], [-4.587, 0.809, -15.74], [-1.076, 4.217, -15.666], [-6.141, 3.322, -15.574], [-8.469, 5.099, -15.597], [-0.068, 1.516, -14.836], [-2.034, 6.916, -14.815], [-10.492, 3.263, -14.766], [-4.108, 5.158, -14.768], [-6.522, 6.614, -14.441], [-8.087, 1.778, -14.452], [-11.646, 5.823, -14.451], [-2.985, 2.587, -14.45], [-12.396, 2.409, -12.42], [-2.215, 6.049, -12.402], [-4.049, 2.39, -12.23], [-10.581, 6.002, -12.214], [-6.335, 6.049, -12.097], [-8.276, 2.394, -12.115], [-1.943, 3.659, -11.514], [-6.137, 3.602, -11.447], [-0.145, 0.049, -11.434], [-8.495, 7.196, -11.368], [-10.396, 3.616, -11.373], [-4.201, 7.238, -11.347], [-2.05, 3.635, -8.95], [-6.225, 3.607, -8.883], [-0.049, 0.02, -8.891], [-10.42, 3.606, -8.843], [-8.389, 7.211, -8.829], [-4.188, 0.01, -8.821], [-4.124, 2.439, -8.057], [-8.31, 2.408, -8.054], [-6.286, 6.01, -8.055], [-10.49, 6.024, -8.049], [-2.104, 6.012, -8.044], [-12.521, 2.417, -8.043], [-10.426, 6.019, -5.5], [-12.511, 2.408, -5.5], [-6.256, 6.019, -5.5], [-8.341, 2.408, -5.5], [-2.085, 6.019, -5.5], [-4.17, 2.408, -5.5], [-8.341, 0.0, -4.666], [-10.426, 3.612, -4.666], [-4.17, 0.0, -4.666], [-6.256, 3.612, -4.666], [0.0, 0.0, -4.666], [-2.085, 3.612, -4.666], [-8.341, 0.0, -2.112], [-10.426, 3.612, -2.112], [-4.17, 0.0, -2.112], [-6.256, 3.612, -2.112], [0.0, 0.0, -2.112], [-2.085, 3.612, -2.112], [-10.426, 6.019, -1.277], [-12.511, 2.408, -1.277], [-6.256, 6.019, -1.277], [-8.341, 2.408, -1.277], [-2.085, 6.019, -1.277], [-4.17, 2.408, -1.277], [-10.426, 6.019, 1.277], [-12.511, 2.408, 1.277], [-6.256, 6.019, 1.277], [-8.341, 2.408, 1.277], [-2.085, 6.019, 1.277], [-4.17, 2.408, 1.277], [-8.341, 0.0, 2.112], [-10.426, 3.612, 2.112], [-4.17, 0.0, 2.112], [-6.256, 3.612, 2.112], [0.0, 0.0, 2.112], [-2.085, 3.612, 2.112], [-8.341, 0.0, 4.666], [-10.426, 3.612, 4.666], [-4.17, 0.0, 4.666], [-6.256, 3.612, 4.666], [0.0, 0.0, 4.666], [-2.085, 3.612, 4.666], [-10.426, 6.019, 5.5], [-12.511, 2.408, 5.5], [-6.256, 6.019, 5.5], [-8.341, 2.408, 5.5], [-2.085, 6.019, 5.5], [-4.17, 2.408, 5.5], [-10.329, 6.175, 7.992], [-8.334, 2.409, 8.068], [-2.108, 6.013, 8.022], [-12.478, 2.398, 8.094], [-6.235, 6.018, 8.115], [-4.268, 2.331, 8.129], [-2.124, 3.57, 8.625], [-10.407, 3.74, 8.587], [-12.482, -0.064, 8.809], [-4.178, 7.121, 9.131], [-6.317, 3.652, 8.938], [-8.229, 0.082, 9.124], [-1.929, 1.579, 11.105], [-9.968, 4.512, 11.061], [-3.341, 4.287, 11.139], [-12.818, 6.159, 11.206], [-4.459, 1.948, 11.531], [-8.7, 6.714, 11.674], [-6.575, 3.363, 11.682], [-5.421, 6.965, 12.185], [-2.81, 6.613, 11.795], [-11.174, 5.542, 12.969], [-7.21, 1.276, 12.998], [-9.191, 3.562, 13.074], [-4.749, 4.721, 13.096], [-0.61, 0.578, 13.042], [-2.536, 2.902, 13.124], [-10.337, 1.013, 13.59], [-12.096, 3.098, 13.842], [-1.296, 5.245, 14.194], [-4.904, 2.143, 14.456], [-8.641, 6.168, 14.406], [-3.075, 0.088, 14.47], [-6.935, 4.032, 14.625], [-11.948, 6.833, 15.547], [-10.438, 4.496, 15.622], [-8.811, 2.279, 15.593], [-1.242, 1.731, 15.644], [-6.763, 0.533, 15.686], [-4.995, 5.718, 15.721], [-3.103, 3.78, 15.724], [-11.255, 2.075, 17.075], [-0.487, 4.174, 17.01], [-2.27, 6.248, 17.022], [-5.835, 3.094, 17.082], [-4.072, 1.06, 17.064], [-7.668, 5.199, 17.067], [-9.466, -0.035, 17.089], [-12.125, 6.732, 18.293], [-1.397, 1.586, 18.358], [-3.199, 3.638, 18.408], [-6.774, 0.508, 18.392], [-4.966, 5.707, 18.423], [-8.538, 2.588, 18.298], [-10.348, 4.643, 18.347], [-10.344, 1.057, 19.658], [-12.126, 3.118, 19.743], [-1.375, 5.196, 19.654], [-4.986, 2.074, 19.701], [-3.165, 0.034, 19.717], [-6.782, 4.132, 19.68], [-8.576, 6.195, 19.723], [-9.452, 3.627, 21.013], [-11.244, 5.699, 21.037], [-0.496, 0.536, 21.034], [-4.074, 4.667, 21.044], [-2.287, 2.606, 21.032], [-5.873, 6.729, 21.052], [-7.668, 1.568, 21.028], [-10.358, 1.058, 22.346], [-12.131, 3.121, 22.474], [-1.392, 5.184, 22.343], [-5.002, 2.066, 22.378], [-3.118, 0.083, 22.419], [-6.745, 4.178, 22.364], [-8.641, 6.149, 22.422], [-8.563, 2.624, 23.614], [-10.351, 4.673, 24.053], [-12.129, 6.732, 23.668], [-3.184, 3.626, 23.624], [-1.406, 1.565, 24.047], [-4.958, 5.71, 23.71], [-6.8, 0.529, 23.694]]}, "structure_relaxed_in_r2scan": {"lattice_angstrom": [[0.0, 7.223, 0.0], [-12.511, 0.0, 0.0], [1.436, 2.553, 42.163]], "species": ["Nb", "Nb", "Nb", "Nb", "Nb", "Nb", "Nb", "Au", "Au", "Au", "Au", "Au", "Au", "Au", "Au", "Au", "Au", "Au", "Au", "Au", "S", "S", "S", "S", "S", "S", "Cd", "Cd", "Cd", "Cd", "Cd", "Cd", "S", "S", "S", "S", "S", "S", "Cd", "Cd", "Cd", "Cd", "Cd", "Cd", "S", "S", "S", "S", "S", "S", "Cd", "Cd", "Cd", "Cd", "Cd", "Cd", "S", "S", "S", "S", "S", "S", "Cd", "Cd", "Cd", "Cd", "Cd", "Cd", "S", "S", "S", "S", "S", "S", "Cd", "Cd", "Cd", "Cd", "Cd", "Cd", "S", "S", "S", "S", "S", "S", "Cd", "Cd", "Cd", "Cd", "Cd", "Cd", "S", "S", "S", "S", "S", "S", "Cd", "Cd", "Cd", "Cd", "Cd", "Cd", "S", "S", "S", "S", "Nb", "Au", "S", "S", "Nb", "Nb", "Nb", "Nb", "Nb", "Nb", "Nb", "Au", "Au", "Au", "Au", "Au", "Au", "Au", "Au", "Au", "Au", "Au", "Au", "Au", "Au", "Nb", "Nb", "Nb", "Nb", "Nb", "Nb", "Nb", "Au", "Au", "Au", "Au", "Au", "Au", "Au", "Au", "Au", "Au", "Au", "Au", "Au", "Au", "Nb", "Nb", "Nb", "Nb", "Nb", "Nb", "Nb", "Au", "Au", "Au", "Au", "Au", "Au", "Au", "Au", "Au", "Au", "Au", "Au", "Au", "Au"], "cartesian_positions_angstrom": [[-5.635, 5.739, -17.102], [-10.929, 4.821, -17.098], [-8.973, 2.663, -17.104], [-3.681, 3.589, -17.102], [-0.154, 6.765, -16.993], [-1.944, 1.64, -16.997], [-7.307, 0.588, -17.022], [-10.093, 0.384, -15.823], [-4.52, 0.796, -15.822], [-1.047, 4.204, -15.7], [-6.169, 3.265, -15.689], [-8.444, 5.132, -15.684], [-0.095, 1.529, -14.81], [-2.017, 6.866, -14.811], [-10.494, 3.265, -14.881], [-4.13, 5.123, -14.873], [-6.497, 6.644, -14.509], [-8.12, 1.765, -14.509], [-11.606, 5.817, -14.479], [-2.989, 2.58, -14.485], [-12.417, 2.351, -12.358], [-2.201, 6.075, -12.352], [-4.026, 2.429, -12.226], [-10.616, 5.958, -12.197], [-6.325, 6.068, -12.14], [-8.27, 2.358, -12.143], [-1.927, 3.679, -11.507], [-6.149, 3.615, -11.506], [-0.145, 0.02, -11.367], [-8.51, 7.156, -11.406], [-10.388, 3.563, -11.41], [-4.214, 7.27, -11.369], [-2.043, 3.635, -8.929], [-6.226, 3.607, -8.915], [-0.037, 0.012, -8.834], [-10.404, 3.594, -8.859], [-8.379, 7.203, -8.85], [-4.191, 0.015, -8.826], [-4.131, 2.444, -8.066], [-8.299, 2.399, -8.064], [-6.282, 6.002, -8.063], [-10.463, 6.004, -8.052], [-2.115, 6.013, -8.044], [-12.504, 2.426, -8.045], [-10.426, 6.019, -5.5], [-12.511, 2.408, -5.5], [-6.256, 6.019, -5.5], [-8.341, 2.408, -5.5], [-2.085, 6.019, -5.5], [-4.17, 2.408, -5.5], [-8.341, 0.0, -4.666], [-10.426, 3.612, -4.666], [-4.17, 0.0, -4.666], [-6.256, 3.612, -4.666], [0.0, 0.0, -4.666], [-2.085, 3.612, -4.666], [-8.341, 0.0, -2.112], [-10.426, 3.612, -2.112], [-4.17, 0.0, -2.112], [-6.256, 3.612, -2.112], [0.0, 0.0, -2.112], [-2.085, 3.612, -2.112], [-10.426, 6.019, -1.277], [-12.511, 2.408, -1.277], [-6.256, 6.019, -1.277], [-8.341, 2.408, -1.277], [-2.085, 6.019, -1.277], [-4.17, 2.408, -1.277], [-10.426, 6.019, 1.277], [-12.511, 2.408, 1.277], [-6.256, 6.019, 1.277], [-8.341, 2.408, 1.277], [-2.085, 6.019, 1.277], [-4.17, 2.408, 1.277], [-8.341, 0.0, 2.112], [-10.426, 3.612, 2.112], [-4.17, 0.0, 2.112], [-6.256, 3.612, 2.112], [0.0, 0.0, 2.112], [-2.085, 3.612, 2.112], [-8.341, 0.0, 4.666], [-10.426, 3.612, 4.666], [-4.17, 0.0, 4.666], [-6.256, 3.612, 4.666], [0.0, 0.0, 4.666], [-2.085, 3.612, 4.666], [-10.426, 6.019, 5.5], [-12.511, 2.408, 5.5], [-6.256, 6.019, 5.5], [-8.341, 2.408, 5.5], [-2.085, 6.019, 5.5], [-4.17, 2.408, 5.5], [-10.366, 6.146, 7.986], [-8.41, 2.381, 8.049], [-2.14, 6.023, 8.062], [-12.466, 2.445, 8.105], [-6.439, 5.938, 8.041], [-4.272, 2.283, 8.092], [-2.137, 3.539, 8.666], [-10.384, 3.767, 8.814], [-12.471, -0.008, 8.807], [-4.348, 7.032, 8.82], [-6.372, 3.571, 8.924], [-8.333, 0.099, 9.24], [-1.884, 1.347, 11.186], [-9.758, 4.637, 11.209], [-3.009, 4.018, 11.159], [-12.591, 6.17, 11.208], [-4.245, 1.772, 11.765], [-8.788, 7.024, 11.818], [-6.265, 3.128, 11.507], [-4.979, 6.661, 11.449], [-2.51, 6.33, 11.833], [-11.181, 5.589, 13.134], [-7.515, 1.68, 13.166], [-9.344, 3.603, 13.299], [-4.471, 4.678, 13.084], [-0.459, 0.529, 13.12], [-2.366, 2.824, 13.251], [-10.312, 1.048, 14.052], [-12.096, 3.14, 14.16], [-1.381, 5.269, 14.312], [-4.951, 2.149, 14.462], [-8.581, 6.216, 14.446], [-3.143, 0.142, 14.339], [-6.84, 4.165, 14.508], [-12.046, 6.79, 15.706], [-10.369, 4.615, 15.8], [-8.629, 2.48, 15.78], [-1.321, 1.647, 15.76], [-6.736, 0.551, 15.733], [-4.945, 5.756, 15.709], [-3.135, 3.731, 15.797], [-11.248, 2.11, 17.071], [-0.478, 4.172, 17.066], [-2.276, 6.272, 17.031], [-5.841, 3.135, 17.094], [-4.056, 1.091, 17.074], [-7.646, 5.252, 17.072], [-9.445, 0.018, 17.097], [-12.119, 6.758, 18.414], [-1.391, 1.606, 18.456], [-3.179, 3.669, 18.465], [-6.756, 0.557, 18.44], [-4.952, 5.742, 18.421], [-8.538, 2.633, 18.446], [-10.342, 4.682, 18.486], [-10.339, 1.079, 19.733], [-12.125, 3.138, 19.821], [-1.38, 5.22, 19.728], [-4.972, 2.11, 19.742], [-3.176, 0.052, 19.771], [-6.745, 4.188, 19.728], [-8.543, 6.243, 19.778], [-9.429, 3.647, 21.095], [-11.25, 5.734, 21.12], [-0.48, 0.552, 21.112], [-4.074, 4.698, 21.079], [-2.296, 2.644, 21.093], [-5.858, 6.758, 21.092], [-7.658, 1.599, 21.076], [-10.349, 1.082, 22.419], [-12.124, 3.144, 22.557], [-1.385, 5.207, 22.417], [-4.999, 2.09, 22.424], [-3.106, 0.112, 22.482], [-6.735, 4.2, 22.415], [-8.627, 6.178, 22.487], [-8.546, 2.652, 23.67], [-10.333, 4.69, 24.097], [-12.124, 6.756, 23.75], [-3.187, 3.64, 23.672], [-1.404, 1.599, 24.096], [-4.938, 5.738, 23.737], [-6.798, 0.552, 23.742]]}}, {"contact_face": "(10-10)", "contact_strains_percent": [2.5, 0.6], "area_angstrom2": 105.4, "formula": "Au64Cd49Nb33S57", "electron_barrier_eV": -0.3, "hole_barrier_eV": 2.46, "interface_energy_J_per_m2": 0.74, "rough_electron_barrier_at_the_opposite_face_eV": 0.81, "k_mesh": [4, 4, 1], "largest_force_eV_per_angstrom": 0.103, "relaxation_settled": true, "thickest_mixed_layer_angstrom": 0.3, "contact_atoms": 97, "contact_atoms_over_3.6_angstrom_from_the_semiconductors": 72, "structure_from_the_learned_potential": {"lattice_angstrom": [[-2.085, 10.835, 0.0], [-8.341, -7.223, 0.0], [-4.056, 2.665, 41.655]], "species": ["Nb", "Nb", "Nb", "Nb", "Nb", "Nb", "Nb", "Nb", "Au", "Au", "Au", "Au", "Au", "Au", "Au", "Au", "Au", "Au", "Au", "Au", "Au", "Au", "Au", "Au", "S", "S", "S", "S", "S", "S", "S", "Cd", "Cd", "Cd", "Cd", "Cd", "Cd", "Cd", "S", "S", "S", "S", "S", "S", "S", "Cd", "Cd", "Cd", "Cd", "Cd", "Cd", "Cd", "S", "S", "S", "S", "S", "S", "S", "Cd", "Cd", "Cd", "Cd", "Cd", "Cd", "Cd", "S", "S", "S", "S", "S", "S", "S", "Cd", "Cd", "Cd", "Cd", "Cd", "Cd", "Cd", "S", "S", "S", "S", "S", "S", "S", "Cd", "Cd", "Cd", "Cd", "Cd", "Cd", "Cd", "S", "S", "S", "S", "S", "S", "S", "Cd", "Cd", "Cd", "Cd", "Cd", "Cd", "Cd", "S", "S", "S", "S", "S", "S", "Cd", "Cd", "S", "Cd", "Cd", "Cd", "Cd", "Cd", "S", "S", "S", "S", "Nb", "S", "Nb", "S", "S", "S", "Nb", "Nb", "Nb", "Nb", "Nb", "Nb", "Nb", "Au", "Au", "Au", "Au", "Au", "Au", "Au", "Au", "Au", "Au", "Au", "Au", "Au", "Au", "Au", "Au", "Nb", "Nb", "Nb", "Nb", "Nb", "Nb", "Nb", "Nb", "Au", "Au", "Au", "Au", "Au", "Au", "Au", "Au", "Au", "Au", "Au", "Au", "Au", "Au", "Au", "Au", "Nb", "Nb", "Nb", "Nb", "Nb", "Nb", "Nb", "Nb", "Au", "Au", "Au", "Au", "Au", "Au", "Au", "Au", "Au", "Au", "Au", "Au", "Au", "Au", "Au", "Au"], "cartesian_positions_angstrom": [[-5.756, -1.205, -17.055], [-8.88, 2.446, -17.054], [-7.845, -3.003, -17.044], [-6.793, 4.24, -17.044], [-4.711, 6.042, -17.029], [-1.586, 2.417, -17.032], [-2.632, 7.858, -17.014], [-3.665, 0.603, -17.017], [-7.331, 0.609, -15.576], [-3.161, 4.222, -15.569], [-6.283, -4.81, -15.579], [-5.285, 2.464, -15.553], [-4.181, -2.969, -15.548], [-8.394, -6.644, -15.542], [-9.372, -1.251, -15.544], [-2.118, -1.197, -15.446], [-9.888, 1.5, -14.541], [-4.763, -0.261, -14.528], [-7.834, 3.322, -14.538], [-6.805, -2.097, -14.538], [-8.824, -3.997, -14.521], [-5.822, 5.229, -14.52], [-2.745, 1.618, -14.508], [-3.56, 6.836, -14.505], [-2.086, -1.215, -12.415], [-2.175, 6.128, -12.344], [-4.067, 2.311, -12.306], [-6.225, -1.215, -12.223], [-8.388, 2.48, -12.223], [-8.392, -4.695, -12.187], [-6.168, 5.952, -12.169], [-8.372, 0.004, -11.514], [-0.127, 0.072, -11.475], [-6.198, -3.671, -11.434], [-6.151, 3.516, -11.435], [-2.163, 3.748, -11.409], [-4.044, -0.041, -11.341], [-4.176, 7.341, -11.307], [-8.343, 0.007, -8.94], [-0.007, 0.02, -8.908], [-6.254, 3.581, -8.886], [-6.247, -3.619, -8.876], [-2.097, 3.645, -8.862], [-4.182, -0.006, -8.827], [-4.182, 7.244, -8.793], [-8.362, 2.404, -8.066], [-8.35, -4.801, -8.064], [-6.289, -1.215, -8.057], [-6.267, 5.987, -8.054], [-2.068, 6.047, -8.048], [-4.163, 2.418, -8.046], [-2.068, -1.169, -8.036], [-8.341, -4.816, -5.5], [-2.085, 6.019, -5.5], [-6.256, -1.204, -5.5], [-8.341, 2.408, -5.5], [-2.085, -1.204, -5.5], [-4.17, 2.408, -5.5], [-6.256, 6.019, -5.5], [-6.256, -3.612, -4.666], [-8.341, 0.0, -4.666], [-4.17, 0.0, -4.666], [-6.256, 3.612, -4.666], [0.0, 0.0, -4.666], [-2.085, 3.612, -4.666], [-4.17, 7.223, -4.666], [-6.256, -3.612, -2.112], [-8.341, 0.0, -2.112], [-4.17, 0.0, -2.112], [-6.256, 3.612, -2.112], [0.0, 0.0, -2.112], [-2.085, 3.612, -2.112], [-4.17, 7.223, -2.112], [-8.341, -4.816, -1.277], [-2.085, 6.019, -1.277], [-6.256, -1.204, -1.277], [-8.341, 2.408, -1.277], [-2.085, -1.204, -1.277], [-4.17, 2.408, -1.277], [-6.256, 6.019, -1.277], [-8.341, -4.816, 1.277], [-2.085, 6.019, 1.277], [-6.256, -1.204, 1.277], [-8.341, 2.408, 1.277], [-2.085, -1.204, 1.277], [-4.17, 2.408, 1.277], [-6.256, 6.019, 1.277], [-6.256, -3.612, 2.112], [-8.341, 0.0, 2.112], [-4.17, 0.0, 2.112], [-6.256, 3.612, 2.112], [0.0, 0.0, 2.112], [-2.085, 3.612, 2.112], [-4.17, 7.223, 2.112], [-6.256, -3.612, 4.666], [-8.341, 0.0, 4.666], [-4.17, 0.0, 4.666], [-6.256, 3.612, 4.666], [0.0, 0.0, 4.666], [-2.085, 3.612, 4.666], [-4.17, 7.223, 4.666], [-8.341, -4.816, 5.5], [-2.085, 6.019, 5.5], [-6.256, -1.204, 5.5], [-8.341, 2.408, 5.5], [-2.085, -1.204, 5.5], [-4.17, 2.408, 5.5], [-6.256, 6.019, 5.5], [-4.228, 2.265, 8.049], [-6.052, 5.936, 8.063], [-8.316, 2.476, 8.065], [-2.223, 6.233, 8.068], [-2.138, -1.204, 8.098], [-8.392, -4.712, 8.068], [-2.246, 3.749, 8.367], [-6.1, -3.734, 8.523], [-6.152, -1.256, 8.129], [-8.351, -0.007, 8.606], [-0.025, -0.001, 8.654], [-6.197, 3.574, 8.969], [-4.08, -0.036, 9.259], [-4.281, 7.375, 9.354], [-2.696, 3.992, 10.927], [-7.163, 0.279, 10.928], [-6.252, -4.556, 11.083], [-0.533, 0.722, 11.09], [-6.471, -2.048, 11.42], [-3.801, -2.434, 11.27], [-8.72, -3.933, 11.444], [-6.087, 3.512, 11.559], [-4.001, 0.955, 11.748], [-2.238, 7.392, 11.783], [-3.998, 3.196, 12.859], [-6.158, 1.397, 12.874], [-2.057, 5.151, 12.952], [-7.353, -5.833, 12.973], [-4.93, -3.687, 12.973], [-8.352, -0.29, 12.942], [-0.937, -0.462, 13.105], [-7.706, -3.018, 13.888], [-8.793, 2.388, 13.919], [-1.437, 2.344, 13.992], [-6.745, 4.242, 13.973], [-4.612, 5.946, 14.02], [-5.661, -1.224, 14.112], [-3.535, 0.567, 14.163], [-2.537, 7.783, 14.25], [-6.199, -4.796, 15.423], [-3.016, 4.123, 15.428], [-5.182, 2.433, 15.411], [-7.252, 0.629, 15.427], [-4.063, -3.045, 15.504], [-9.232, -1.321, 15.495], [-2.042, -1.255, 15.557], [-8.262, -6.682, 15.514], [-3.563, 6.87, 16.756], [-5.669, 5.076, 16.704], [-2.531, 1.472, 16.741], [-7.746, 3.3, 16.718], [-4.63, -0.324, 16.74], [-9.818, 1.463, 16.761], [-6.689, -2.144, 16.767], [-8.753, -3.96, 16.755], [-9.273, -1.249, 18.166], [-3.033, 4.185, 18.113], [-8.239, -6.649, 18.181], [-5.125, 2.387, 18.101], [-1.995, -1.221, 18.23], [-7.206, 0.577, 18.114], [-4.065, -3.023, 18.19], [-6.138, -4.846, 18.116], [-2.506, 7.775, 19.393], [-4.596, 5.969, 19.388], [-1.482, 2.388, 19.39], [-6.686, 4.176, 19.379], [-3.584, 0.604, 19.401], [-8.761, 2.365, 19.398], [-5.658, -1.218, 19.403], [-7.708, -3.066, 19.394], [-3.042, -2.134, 20.81], [-5.123, -3.945, 20.784], [-4.083, 3.282, 20.769], [-7.202, -5.748, 20.788], [-6.169, 1.477, 20.774], [-0.949, -0.326, 20.802], [-8.248, -0.332, 20.782], [-1.996, 5.08, 20.774], [-2.514, 7.799, 22.072], [-4.604, 5.993, 22.069], [-1.463, 2.38, 22.07], [-6.679, 4.177, 22.066], [-3.558, 0.582, 22.082], [-8.759, 2.372, 22.078], [-5.637, -1.223, 22.084], [-7.71, -3.04, 22.072], [-1.997, -1.228, 23.479], [-4.08, -3.035, 23.483], [-3.04, 4.184, 23.465], [-6.154, -4.855, 23.476], [-5.127, 2.38, 23.496], [-8.24, -6.654, 23.473], [-7.196, 0.574, 23.499], [-9.283, -1.235, 23.463]]}, "structure_relaxed_in_r2scan": {"lattice_angstrom": [[-2.085, 10.835, 0.0], [-8.341, -7.223, 0.0], [-4.058, 2.666, 41.684]], "species": ["Nb", "Nb", "Nb", "Nb", "Nb", "Nb", "Nb", "Nb", "Au", "Au", "Au", "Au", "Au", "Au", "Au", "Au", "Au", "Au", "Au", "Au", "Au", "Au", "Au", "Au", "S", "S", "S", "S", "S", "S", "S", "Cd", "Cd", "Cd", "Cd", "Cd", "Cd", "Cd", "S", "S", "S", "S", "S", "S", "S", "Cd", "Cd", "Cd", "Cd", "Cd", "Cd", "Cd", "S", "S", "S", "S", "S", "S", "S", "Cd", "Cd", "Cd", "Cd", "Cd", "Cd", "Cd", "S", "S", "S", "S", "S", "S", "S", "Cd", "Cd", "Cd", "Cd", "Cd", "Cd", "Cd", "S", "S", "S", "S", "S", "S", "S", "Cd", "Cd", "Cd", "Cd", "Cd", "Cd", "Cd", "S", "S", "S", "S", "S", "S", "S", "Cd", "Cd", "Cd", "Cd", "Cd", "Cd", "Cd", "S", "S", "S", "S", "S", "S", "Cd", "Cd", "S", "Cd", "Cd", "Cd", "Cd", "Cd", "S", "S", "S", "S", "Nb", "S", "Nb", "S", "S", "S", "Nb", "Nb", "Nb", "Nb", "Nb", "Nb", "Nb", "Au", "Au", "Au", "Au", "Au", "Au", "Au", "Au", "Au", "Au", "Au", "Au", "Au", "Au", "Au", "Au", "Nb", "Nb", "Nb", "Nb", "Nb", "Nb", "Nb", "Nb", "Au", "Au", "Au", "Au", "Au", "Au", "Au", "Au", "Au", "Au", "Au", "Au", "Au", "Au", "Au", "Au", "Nb", "Nb", "Nb", "Nb", "Nb", "Nb", "Nb", "Nb", "Au", "Au", "Au", "Au", "Au", "Au", "Au", "Au", "Au", "Au", "Au", "Au", "Au", "Au", "Au", "Au"], "cartesian_positions_angstrom": [[-5.766, -1.226, -17.083], [-8.876, 2.452, -17.083], [-7.855, -3.02, -17.057], [-6.79, 4.245, -17.053], [-4.716, 6.033, -17.054], [-1.587, 2.412, -17.056], [-2.642, 7.85, -17.04], [-3.66, 0.596, -17.04], [-7.328, 0.607, -15.61], [-3.161, 4.218, -15.594], [-6.283, -4.815, -15.609], [-5.299, 2.458, -15.576], [-4.184, -2.97, -15.562], [-8.388, -6.648, -15.562], [-9.352, -1.254, -15.567], [-2.117, -1.2, -15.387], [-9.879, 1.492, -14.627], [-4.776, -0.27, -14.622], [-7.83, 3.331, -14.573], [-6.814, -2.124, -14.58], [-8.823, -4.042, -14.537], [-5.826, 5.263, -14.532], [-2.782, 1.645, -14.54], [-3.524, 6.792, -14.537], [-2.076, -1.2, -12.35], [-2.187, 6.134, -12.306], [-4.029, 2.315, -12.27], [-6.228, -1.209, -12.245], [-8.391, 2.489, -12.226], [-8.392, -4.668, -12.148], [-6.169, 5.932, -12.131], [-8.366, 0.011, -11.542], [-0.103, 0.096, -11.474], [-6.185, -3.66, -11.452], [-6.146, 3.489, -11.449], [-2.157, 3.768, -11.38], [-4.072, -0.044, -11.358], [-4.191, 7.338, -11.319], [-8.341, 0.007, -8.943], [-0.005, 0.022, -8.891], [-6.254, 3.578, -8.878], [-6.244, -3.616, -8.874], [-2.096, 3.648, -8.826], [-4.186, -0.008, -8.824], [-4.185, 7.244, -8.786], [-8.359, 2.4, -8.077], [-8.342, -4.8, -8.073], [-6.289, -1.213, -8.066], [-6.267, 5.987, -8.065], [-2.068, 6.059, -8.057], [-4.167, 2.411, -8.054], [-2.073, -1.17, -8.047], [-8.341, -4.816, -5.5], [-2.085, 6.019, -5.5], [-6.256, -1.204, -5.5], [-8.341, 2.408, -5.5], [-2.085, -1.204, -5.5], [-4.17, 2.408, -5.5], [-6.256, 6.019, -5.5], [-6.256, -3.612, -4.666], [-8.341, 0.0, -4.666], [-4.17, 0.0, -4.666], [-6.256, 3.612, -4.666], [0.0, 0.0, -4.666], [-2.085, 3.612, -4.666], [-4.17, 7.223, -4.666], [-6.256, -3.612, -2.112], [-8.341, 0.0, -2.112], [-4.17, 0.0, -2.112], [-6.256, 3.612, -2.112], [0.0, 0.0, -2.112], [-2.085, 3.612, -2.112], [-4.17, 7.223, -2.112], [-8.341, -4.816, -1.277], [-2.085, 6.019, -1.277], [-6.256, -1.204, -1.277], [-8.341, 2.408, -1.277], [-2.085, -1.204, -1.277], [-4.17, 2.408, -1.277], [-6.256, 6.019, -1.277], [-8.341, -4.816, 1.277], [-2.085, 6.019, 1.277], [-6.256, -1.204, 1.277], [-8.341, 2.408, 1.277], [-2.085, -1.204, 1.277], [-4.17, 2.408, 1.277], [-6.256, 6.019, 1.277], [-6.256, -3.612, 2.112], [-8.341, 0.0, 2.112], [-4.17, 0.0, 2.112], [-6.256, 3.612, 2.112], [0.0, 0.0, 2.112], [-2.085, 3.612, 2.112], [-4.17, 7.223, 2.112], [-6.256, -3.612, 4.666], [-8.341, 0.0, 4.666], [-4.17, 0.0, 4.666], [-6.256, 3.612, 4.666], [0.0, 0.0, 4.666], [-2.085, 3.612, 4.666], [-4.17, 7.223, 4.666], [-8.341, -4.816, 5.5], [-2.085, 6.019, 5.5], [-6.256, -1.204, 5.5], [-8.341, 2.408, 5.5], [-2.085, -1.204, 5.5], [-4.17, 2.408, 5.5], [-6.256, 6.019, 5.5], [-4.248, 2.246, 8.036], [-5.998, 5.933, 8.047], [-8.319, 2.471, 8.047], [-2.218, 6.222, 8.039], [-2.147, -1.225, 8.083], [-8.397, -4.725, 8.041], [-2.264, 3.732, 8.394], [-6.076, -3.778, 8.484], [-6.178, -1.294, 8.103], [-8.367, -0.02, 8.664], [-0.037, -0.019, 8.674], [-6.206, 3.577, 8.976], [-4.116, -0.082, 9.268], [-4.228, 7.374, 9.414], [-2.658, 4.011, 10.917], [-7.113, 0.284, 10.899], [-6.292, -4.534, 11.027], [-0.5, 0.732, 11.078], [-6.495, -2.051, 11.404], [-3.816, -2.421, 11.247], [-8.715, -3.955, 11.472], [-6.115, 3.554, 11.58], [-3.991, 0.981, 11.714], [-2.208, 7.364, 11.719], [-3.984, 3.222, 12.863], [-6.139, 1.404, 12.866], [-2.064, 5.175, 12.952], [-7.291, -5.863, 12.946], [-4.913, -3.69, 12.935], [-8.337, -0.31, 12.913], [-0.952, -0.395, 13.13], [-7.667, -3.052, 13.928], [-8.801, 2.363, 13.973], [-1.414, 2.374, 14.07], [-6.714, 4.188, 13.994], [-4.614, 5.947, 14.034], [-5.66, -1.213, 14.117], [-3.514, 0.578, 14.157], [-2.564, 7.809, 14.191], [-6.161, -4.84, 15.435], [-3.014, 4.144, 15.467], [-5.159, 2.416, 15.423], [-7.242, 0.615, 15.451], [-4.066, -3.036, 15.47], [-9.255, -1.285, 15.466], [-2.035, -1.251, 15.56], [-8.238, -6.677, 15.52], [-3.578, 6.883, 16.75], [-5.641, 5.102, 16.727], [-2.512, 1.484, 16.747], [-7.746, 3.28, 16.739], [-4.619, -0.334, 16.756], [-9.825, 1.459, 16.77], [-6.672, -2.136, 16.762], [-8.73, -3.944, 16.752], [-9.282, -1.249, 18.144], [-3.05, 4.184, 18.145], [-8.25, -6.656, 18.181], [-5.137, 2.384, 18.111], [-2.009, -1.222, 18.23], [-7.214, 0.577, 18.138], [-4.083, -3.018, 18.167], [-6.157, -4.845, 18.126], [-2.507, 7.777, 19.398], [-4.613, 5.992, 19.397], [-1.469, 2.394, 19.4], [-6.688, 4.184, 19.395], [-3.579, 0.611, 19.419], [-8.764, 2.374, 19.422], [-5.653, -1.216, 19.418], [-7.712, -3.047, 19.405], [-3.052, -2.132, 20.818], [-5.125, -3.943, 20.791], [-4.077, 3.282, 20.783], [-7.202, -5.762, 20.797], [-6.173, 1.474, 20.801], [-0.95, -0.328, 20.808], [-8.258, -0.337, 20.788], [-2.002, 5.074, 20.776], [-2.532, 7.8, 22.075], [-4.616, 5.99, 22.075], [-1.463, 2.369, 22.076], [-6.69, 4.172, 22.085], [-3.574, 0.592, 22.099], [-8.76, 2.353, 22.101], [-5.645, -1.225, 22.098], [-7.721, -3.042, 22.081], [-2.009, -1.222, 23.48], [-4.084, -3.034, 23.496], [-3.04, 4.181, 23.456], [-6.162, -4.856, 23.489], [-5.135, 2.382, 23.528], [-8.239, -6.667, 23.476], [-7.196, 0.567, 23.532], [-9.296, -1.232, 23.46]]}}, {"contact_face": "(10-11)", "contact_strains_percent": [2.2, -2.8], "area_angstrom2": 90.4, "formula": "Au46Cd41Nb26S47", "electron_barrier_eV": -0.16, "hole_barrier_eV": 2.32, "interface_energy_J_per_m2": 0.88, "rough_electron_barrier_at_the_opposite_face_eV": 0.46, "k_mesh": [4, 4, 1], "largest_force_eV_per_angstrom": 0.105, "relaxation_settled": true, "thickest_mixed_layer_angstrom": 0.4, "contact_atoms": 72, "contact_atoms_over_3.6_angstrom_from_the_semiconductors": 46, "structure_from_the_learned_potential": {"lattice_angstrom": [[-8.341, 0.0, 0.0], [2.085, -10.835, 0.0], [1.405, 2.198, 38.728]], "species": ["Au", "Au", "Au", "Au", "Nb", "Nb", "Nb", "Nb", "Au", "Au", "Au", "Au", "Au", "Au", "Au", "Au", "Au", "Au", "Nb", "Nb", "Au", "Nb", "Nb", "Au", "S", "S", "S", "S", "S", "Cd", "Cd", "Cd", "Cd", "Cd", "S", "S", "S", "S", "S", "S", "Cd", "Cd", "Cd", "Cd", "Cd", "Cd", "S", "S", "S", "S", "S", "S", "Cd", "Cd", "Cd", "Cd", "Cd", "Cd", "S", "S", "S", "S", "S", "S", "Cd", "Cd", "Cd", "Cd", "Cd", "Cd", "S", "S", "S", "S", "S", "S", "Cd", "Cd", "Cd", "Cd", "Cd", "Cd", "S", "S", "S", "S", "S", "S", "Cd", "Cd", "Cd", "Cd", "Cd", "Cd", "S", "S", "S", "S", "S", "S", "Cd", "Cd", "Cd", "Cd", "Cd", "Cd", "S", "S", "S", "S", "Nb", "S", "S", "Nb", "Au", "Nb", "Au", "Nb", "Nb", "Au", "Nb", "Au", "Au", "Au", "Au", "Au", "Au", "Au", "Nb", "Nb", "Nb", "Nb", "Au", "Au", "Au", "Au", "Au", "Au", "Au", "Au", "Nb", "Nb", "Nb", "Nb", "Au", "Au", "Au", "Au", "Au", "Au", "Au", "Au", "Nb", "Nb", "Nb", "Nb", "Au", "Au", "Au", "Au"], "cartesian_positions_angstrom": [[-2.766, -3.821, -17.97], [-2.347, -8.621, -16.761], [-8.025, -0.61, -16.774], [-6.864, -5.882, -16.672], [-2.51, -0.219, -16.532], [-5.171, -8.613, -16.366], [-1.459, -5.775, -16.264], [-6.452, -2.987, -16.34], [-4.355, -4.877, -16.059], [0.255, -8.285, -16.059], [-5.544, -0.121, -15.815], [-1.164, -2.734, -15.845], [-3.539, -7.038, -14.695], [0.391, -4.528, -14.422], [-3.834, -2.174, -15.084], [1.473, -10.185, -14.394], [-6.353, -7.074, -14.171], [-1.31, -10.062, -14.148], [-7.292, -1.651, -14.127], [-2.427, -4.519, -13.885], [-5.458, -3.879, -13.705], [-0.93, -7.152, -13.815], [-4.302, -9.332, -13.565], [-1.69, -1.672, -13.215], [-0.778, -5.4, -12.225], [-6.048, -0.645, -12.303], [-2.186, -8.628, -12.2], [-4.026, -4.79, -11.976], [-5.994, -8.39, -12.072], [-7.022, -3.41, -11.507], [-3.52, -0.4, -11.425], [-0.259, -0.206, -11.412], [-4.027, -7.131, -11.042], [-2.232, -3.13, -11.05], [-6.368, -3.584, -9.049], [0.024, -7.235, -9.09], [-4.149, -0.014, -8.942], [-6.249, -10.818, -8.928], [-2.077, -3.593, -8.662], [-4.122, -7.23, -8.606], [-6.246, -1.207, -8.071], [-4.281, -4.745, -8.059], [-6.369, -8.374, -8.06], [0.027, -4.988, -8.041], [-1.892, -8.42, -8.045], [-2.073, -1.12, -7.996], [-6.256, -8.427, -5.5], [0.0, -4.816, -5.5], [-2.085, -8.427, -5.5], [-4.17, -4.816, -5.5], [-6.256, -1.204, -5.5], [-2.085, -1.204, -5.5], [-4.17, -7.223, -4.666], [-6.256, -3.612, -4.666], [0.0, -7.223, -4.666], [-2.085, -3.612, -4.666], [-2.085, -10.835, -4.666], [0.0, 0.0, -4.666], [-4.17, -7.223, -2.112], [-6.256, -3.612, -2.112], [0.0, -7.223, -2.112], [-2.085, -3.612, -2.112], [-2.085, -10.835, -2.112], [0.0, 0.0, -2.112], [-6.256, -8.427, -1.277], [0.0, -4.816, -1.277], [-2.085, -8.427, -1.277], [-4.17, -4.816, -1.277], [-6.256, -1.204, -1.277], [-2.085, -1.204, -1.277], [-6.256, -8.427, 1.277], [0.0, -4.816, 1.277], [-2.085, -8.427, 1.277], [-4.17, -4.816, 1.277], [-6.256, -1.204, 1.277], [-2.085, -1.204, 1.277], [-4.17, -7.223, 2.112], [-6.256, -3.612, 2.112], [0.0, -7.223, 2.112], [-2.085, -3.612, 2.112], [-2.085, -10.835, 2.112], [0.0, 0.0, 2.112], [-4.17, -7.223, 4.666], [-6.256, -3.612, 4.666], [0.0, -7.223, 4.666], [-2.085, -3.612, 4.666], [-2.085, -10.835, 4.666], [0.0, 0.0, 4.666], [-6.256, -8.427, 5.5], [0.0, -4.816, 5.5], [-2.085, -8.427, 5.5], [-4.17, -4.816, 5.5], [-6.256, -1.204, 5.5], [-2.085, -1.204, 5.5], [-2.047, -8.516, 8.008], [-0.022, -4.736, 8.033], [-6.482, -8.422, 8.061], [-1.978, -1.158, 8.072], [-6.263, -1.126, 8.163], [-4.12, -4.931, 8.13], [-4.238, -7.466, 8.51], [-2.091, -3.542, 8.775], [-6.246, -3.549, 8.743], [-0.134, -7.101, 8.955], [-4.094, -0.069, 8.931], [-6.246, -10.749, 9.131], [-1.349, -6.39, 11.143], [-4.238, -7.891, 11.061], [-3.406, -2.814, 11.103], [-6.089, -4.815, 10.98], [-3.735, -5.334, 11.189], [-1.493, -10.318, 11.399], [-6.54, -10.269, 11.638], [-2.296, -8.307, 12.514], [-7.44, -1.142, 12.833], [-5.075, -3.566, 12.875], [-2.191, -3.604, 13.147], [-2.114, -0.482, 13.153], [-4.984, -8.85, 13.222], [-6.502, -6.256, 13.255], [-0.91, -6.094, 13.584], [-4.924, -0.361, 13.424], [0.389, -8.562, 13.732], [-3.815, -6.038, 13.712], [0.565, -3.724, 13.379], [-6.459, -10.464, 15.082], [-3.698, -2.241, 15.065], [-2.597, -7.796, 15.282], [-6.502, -1.996, 15.304], [-0.92, -10.294, 15.516], [-5.641, -7.558, 15.572], [-2.144, -4.763, 15.696], [-1.047, -2.114, 15.763], [-5.051, -4.602, 15.724], [-3.894, -10.044, 15.777], [-0.129, -7.135, 16.102], [-4.699, -1.014, 17.383], [0.563, -4.476, 16.067], [-3.663, -6.35, 17.444], [1.01, -9.178, 17.441], [-7.561, -0.698, 17.656], [-3.179, -3.457, 17.789], [-6.509, -6.267, 17.888], [-1.863, -8.953, 17.851], [-6.064, -3.305, 18.077], [-1.15, -5.78, 18.304], [-4.758, -8.704, 18.123], [-2.143, -0.714, 18.199], [-3.505, -10.532, 19.678], [-0.483, -3.071, 18.438], [-4.603, -5.0, 19.729], [0.041, -7.804, 19.709], [-6.393, -10.178, 19.973], [-4.109, -2.124, 20.06], [-7.47, -4.924, 20.166], [-2.808, -7.596, 20.064], [-6.969, -1.952, 20.44], [-2.108, -4.371, 20.549], [-5.714, -7.36, 20.408], [-0.987, -10.181, 20.653]]}, "structure_relaxed_in_r2scan": {"lattice_angstrom": [[-8.341, 0.0, 0.0], [2.085, -10.835, 0.0], [1.403, 2.129, 38.768]], "species": ["Au", "Au", "Au", "Au", "Nb", "Nb", "Nb", "Nb", "Au", "Au", "Au", "Au", "Au", "Au", "Au", "Au", "Au", "Au", "Nb", "Nb", "Au", "Nb", "Nb", "Au", "S", "S", "S", "S", "S", "Cd", "Cd", "Cd", "Cd", "Cd", "S", "S", "S", "S", "S", "S", "Cd", "Cd", "Cd", "Cd", "Cd", "Cd", "S", "S", "S", "S", "S", "S", "Cd", "Cd", "Cd", "Cd", "Cd", "Cd", "S", "S", "S", "S", "S", "S", "Cd", "Cd", "Cd", "Cd", "Cd", "Cd", "S", "S", "S", "S", "S", "S", "Cd", "Cd", "Cd", "Cd", "Cd", "Cd", "S", "S", "S", "S", "S", "S", "Cd", "Cd", "Cd", "Cd", "Cd", "Cd", "S", "S", "S", "S", "S", "S", "Cd", "Cd", "Cd", "Cd", "Cd", "Cd", "S", "S", "S", "S", "Nb", "S", "S", "Nb", "Au", "Nb", "Au", "Nb", "Nb", "Au", "Nb", "Au", "Au", "Au", "Au", "Au", "Au", "Au", "Nb", "Nb", "Nb", "Nb", "Au", "Au", "Au", "Au", "Au", "Au", "Au", "Au", "Nb", "Nb", "Nb", "Nb", "Au", "Au", "Au", "Au", "Au", "Au", "Au", "Au", "Nb", "Nb", "Nb", "Nb", "Au", "Au", "Au", "Au"], "cartesian_positions_angstrom": [[-2.791, -3.824, -18.013], [-2.332, -8.611, -16.757], [-8.021, -0.573, -16.761], [-6.885, -5.847, -16.679], [-2.536, -0.215, -16.568], [-5.123, -8.652, -16.396], [-1.457, -5.787, -16.128], [-6.467, -2.962, -16.339], [-4.35, -4.887, -16.051], [0.242, -8.27, -16.019], [-5.544, -0.071, -15.798], [-1.112, -2.766, -15.869], [-3.556, -7.037, -14.628], [0.428, -4.533, -14.364], [-3.847, -2.199, -15.219], [1.472, -10.196, -14.387], [-6.348, -7.107, -14.232], [-1.282, -10.055, -14.144], [-7.285, -1.691, -14.133], [-2.443, -4.47, -13.87], [-5.404, -3.86, -13.709], [-0.911, -7.123, -13.745], [-4.372, -9.332, -13.493], [-1.753, -1.678, -13.306], [-0.748, -5.376, -12.173], [-6.066, -0.666, -12.297], [-2.219, -8.656, -12.224], [-3.996, -4.774, -11.948], [-6.036, -8.305, -12.047], [-6.938, -3.534, -11.507], [-3.545, -0.442, -11.48], [-0.294, -0.161, -11.518], [-4.014, -7.129, -11.052], [-2.156, -3.098, -11.076], [-6.369, -3.602, -9.016], [0.023, -7.254, -9.072], [-4.131, -0.036, -8.958], [-6.255, -10.831, -8.98], [-2.073, -3.597, -8.675], [-4.119, -7.247, -8.602], [-6.248, -1.194, -8.093], [-4.267, -4.76, -8.073], [-6.355, -8.406, -8.079], [0.012, -4.995, -8.048], [-1.901, -8.452, -8.061], [-2.056, -1.129, -8.002], [-6.256, -8.427, -5.5], [0.0, -4.816, -5.5], [-2.085, -8.427, -5.5], [-4.17, -4.816, -5.5], [-6.256, -1.204, -5.5], [-2.085, -1.204, -5.5], [-4.17, -7.223, -4.666], [-6.256, -3.612, -4.666], [0.0, -7.223, -4.666], [-2.085, -3.612, -4.666], [-2.085, -10.835, -4.666], [0.0, 0.0, -4.666], [-4.17, -7.223, -2.112], [-6.256, -3.612, -2.112], [0.0, -7.223, -2.112], [-2.085, -3.612, -2.112], [-2.085, -10.835, -2.112], [0.0, 0.0, -2.112], [-6.256, -8.427, -1.277], [0.0, -4.816, -1.277], [-2.085, -8.427, -1.277], [-4.17, -4.816, -1.277], [-6.256, -1.204, -1.277], [-2.085, -1.204, -1.277], [-6.256, -8.427, 1.277], [0.0, -4.816, 1.277], [-2.085, -8.427, 1.277], [-4.17, -4.816, 1.277], [-6.256, -1.204, 1.277], [-2.085, -1.204, 1.277], [-4.17, -7.223, 2.112], [-6.256, -3.612, 2.112], [0.0, -7.223, 2.112], [-2.085, -3.612, 2.112], [-2.085, -10.835, 2.112], [0.0, 0.0, 2.112], [-4.17, -7.223, 4.666], [-6.256, -3.612, 4.666], [0.0, -7.223, 4.666], [-2.085, -3.612, 4.666], [-2.085, -10.835, 4.666], [0.0, 0.0, 4.666], [-6.256, -8.427, 5.5], [0.0, -4.816, 5.5], [-2.085, -8.427, 5.5], [-4.17, -4.816, 5.5], [-6.256, -1.204, 5.5], [-2.085, -1.204, 5.5], [-2.047, -8.487, 8.012], [-0.012, -4.718, 8.032], [-6.458, -8.404, 8.052], [-1.998, -1.14, 8.062], [-6.289, -1.118, 8.166], [-4.134, -4.874, 8.037], [-4.231, -7.381, 8.535], [-2.089, -3.544, 8.803], [-6.225, -3.545, 8.812], [-0.107, -7.09, 8.965], [-4.114, -0.055, 8.947], [-6.28, -10.728, 9.164], [-1.244, -6.363, 11.195], [-4.241, -7.895, 11.071], [-3.266, -2.942, 11.116], [-5.98, -4.853, 10.998], [-3.602, -5.465, 11.297], [-1.582, -10.346, 11.441], [-6.604, -10.221, 11.678], [-2.258, -8.27, 12.506], [-7.555, -1.102, 12.944], [-4.936, -3.622, 12.884], [-2.077, -3.53, 13.242], [-2.193, -0.423, 13.204], [-4.96, -8.839, 13.254], [-6.471, -6.221, 13.275], [-0.889, -6.064, 13.671], [-5.0, -0.387, 13.479], [0.442, -8.526, 13.791], [-3.806, -6.019, 13.825], [0.684, -3.699, 13.395], [-6.479, -10.462, 15.163], [-3.703, -2.23, 15.109], [-2.589, -7.836, 15.298], [-6.517, -1.973, 15.429], [-0.976, -10.238, 15.543], [-5.66, -7.554, 15.584], [-2.132, -4.774, 15.757], [-1.056, -2.129, 15.802], [-5.032, -4.584, 15.827], [-3.916, -10.032, 15.845], [-0.17, -7.136, 16.19], [-4.698, -1.012, 17.418], [0.581, -4.489, 16.081], [-3.679, -6.398, 17.481], [0.992, -9.197, 17.465], [-7.57, -0.762, 17.703], [-3.207, -3.46, 17.853], [-6.555, -6.235, 17.973], [-1.914, -8.95, 17.943], [-6.068, -3.317, 18.147], [-1.202, -5.836, 18.417], [-4.797, -8.722, 18.182], [-2.147, -0.725, 18.223], [-3.547, -10.578, 19.719], [-0.498, -3.148, 18.45], [-4.602, -5.048, 19.781], [0.056, -7.865, 19.738], [-6.417, -10.221, 20.038], [-4.1, -2.198, 20.041], [-7.47, -4.97, 20.216], [-2.812, -7.677, 20.087], [-6.994, -2.011, 20.511], [-2.115, -4.433, 20.648], [-5.714, -7.387, 20.472], [-1.034, -10.218, 20.665]]}}, {"contact_face": "(11-21)", "contact_strains_percent": [3.3, 0.3], "area_angstrom2": 60.2, "formula": "Au27Cd28Nb15S34", "electron_barrier_eV": -0.57, "hole_barrier_eV": 2.74, "interface_energy_J_per_m2": 0.84, "rough_electron_barrier_at_the_opposite_face_eV": 0.46, "k_mesh": [4, 4, 1], "largest_force_eV_per_angstrom": 0.05, "relaxation_settled": true, "thickest_mixed_layer_angstrom": 1.4, "contact_atoms": 42, "contact_atoms_over_3.6_angstrom_from_the_semiconductors": 25, "structure_from_the_learned_potential": {"lattice_angstrom": [[0.0, 7.223, 0.0], [-8.341, 0.0, 0.0], [3.078, -1.006, 38.608]], "species": ["Nb", "Nb", "Au", "Au", "Au", "Au", "Nb", "Nb", "S", "Au", "Au", "Au", "S", "S", "S", "S", "Cd", "Cd", "Cd", "Cd", "S", "S", "S", "S", "Cd", "Cd", "Cd", "Cd", "S", "S", "S", "S", "Cd", "Cd", "Cd", "Cd", "S", "S", "S", "S", "Cd", "Cd", "Cd", "Cd", "S", "S", "S", "S", "Cd", "Cd", "Cd", "Cd", "S", "S", "S", "S", "Cd", "Cd", "Cd", "Cd", "S", "S", "S", "S", "Cd", "Cd", "Cd", "Cd", "S", "S", "Nb", "S", "S", "S", "Nb", "Nb", "Au", "Au", "Au", "Au", "Nb", "Nb", "Au", "Au", "Au", "Au", "Nb", "Nb", "Au", "Au", "Au", "Au", "Nb", "Nb", "Au", "Au", "Au", "Au", "Nb", "Nb", "Au", "Au", "Au", "Au"], "cartesian_positions_angstrom": [[-0.866, 1.257, -16.738], [-5.147, 4.898, -16.699], [-2.189, 3.823, -15.949], [-7.832, 3.831, -15.953], [-3.869, 0.258, -15.857], [-6.574, 0.278, -15.919], [-5.229, 2.758, -15.073], [-0.918, 6.257, -15.042], [-1.92, 1.171, -14.556], [-3.78, 5.148, -14.239], [-6.556, 5.317, -14.141], [-7.745, 1.782, -14.062], [-4.34, 2.476, -12.593], [-1.908, 5.94, -12.546], [-6.244, 6.073, -11.9], [0.029, 2.448, -11.828], [-4.021, 0.082, -11.671], [-2.216, 3.568, -11.582], [-0.04, 7.231, -11.204], [-6.152, 3.631, -11.186], [-4.117, 0.022, -9.056], [-2.144, 3.622, -9.0], [-0.035, 7.202, -8.71], [-6.224, 3.608, -8.692], [-0.066, 2.45, -8.059], [-6.179, 6.076, -8.058], [-2.158, 5.978, -8.03], [-4.121, 2.35, -8.025], [-6.256, 6.019, -5.5], [-8.341, 2.408, -5.5], [-2.085, 6.019, -5.5], [-4.17, 2.408, -5.5], [-4.17, 7.223, -4.666], [-6.256, 3.612, -4.666], [0.0, 0.0, -4.666], [-2.085, 3.612, -4.666], [-4.17, 7.223, -2.112], [-6.256, 3.612, -2.112], [0.0, 0.0, -2.112], [-2.085, 3.612, -2.112], [-6.256, 6.019, -1.277], [-8.341, 2.408, -1.277], [-2.085, 6.019, -1.277], [-4.17, 2.408, -1.277], [-6.256, 6.019, 1.277], [-8.341, 2.408, 1.277], [-2.085, 6.019, 1.277], [-4.17, 2.408, 1.277], [-4.17, 7.223, 2.112], [-6.256, 3.612, 2.112], [0.0, 0.0, 2.112], [-2.085, 3.612, 2.112], [-4.17, 7.223, 4.666], [-6.256, 3.612, 4.666], [0.0, 0.0, 4.666], [-2.085, 3.612, 4.666], [-6.256, 6.019, 5.5], [-8.341, 2.408, 5.5], [-2.085, 6.019, 5.5], [-4.17, 2.408, 5.5], [-4.323, 2.449, 8.013], [-6.047, 6.145, 8.079], [-2.027, 5.922, 8.106], [-0.056, 2.318, 8.15], [-2.207, 3.51, 8.764], [-6.31, 3.729, 8.779], [-8.254, 7.034, 8.866], [-3.945, 0.112, 8.973], [-2.684, 1.476, 10.89], [-7.334, 4.112, 11.049], [-0.446, 2.152, 11.197], [-8.028, 7.22, 11.442], [-2.854, 5.598, 12.514], [-5.325, 1.856, 12.627], [-1.657, 0.446, 13.012], [-6.354, 3.862, 13.273], [-0.527, 2.894, 13.802], [-4.894, 6.279, 13.858], [-3.287, 2.785, 13.956], [-7.634, 6.352, 13.98], [-1.996, 5.329, 14.82], [-6.215, 1.667, 14.907], [-3.41, 0.555, 15.616], [-4.832, 4.169, 15.723], [-0.671, 0.687, 15.706], [-7.603, 4.208, 15.78], [-6.186, 6.696, 16.545], [-2.031, 3.161, 16.532], [-4.816, 2.005, 17.439], [-0.647, 5.722, 17.502], [-7.556, 2.05, 17.519], [-3.357, 5.673, 17.404], [-6.208, 4.595, 18.336], [-2.016, 0.986, 18.323], [-4.836, 7.092, 19.155], [-0.656, 3.547, 19.25], [-7.556, 7.174, 19.27], [-3.382, 3.534, 19.156], [-6.181, 2.466, 20.067], [-2.026, 6.066, 20.099], [-4.842, 4.968, 20.919], [-0.695, 1.402, 21.016], [-7.574, 5.039, 21.009], [-3.397, 1.359, 20.86]]}, "structure_relaxed_in_r2scan": {"lattice_angstrom": [[0.0, 7.223, 0.0], [-8.341, 0.0, 0.0], [3.065, -1.02, 38.65]], "species": ["Nb", "Nb", "Au", "Au", "Au", "Au", "Nb", "Nb", "S", "Au", "Au", "Au", "S", "S", "S", "S", "Cd", "Cd", "Cd", "Cd", "S", "S", "S", "S", "Cd", "Cd", "Cd", "Cd", "S", "S", "S", "S", "Cd", "Cd", "Cd", "Cd", "S", "S", "S", "S", "Cd", "Cd", "Cd", "Cd", "S", "S", "S", "S", "Cd", "Cd", "Cd", "Cd", "S", "S", "S", "S", "Cd", "Cd", "Cd", "Cd", "S", "S", "S", "S", "Cd", "Cd", "Cd", "Cd", "S", "S", "Nb", "S", "S", "S", "Nb", "Nb", "Au", "Au", "Au", "Au", "Nb", "Nb", "Au", "Au", "Au", "Au", "Nb", "Nb", "Au", "Au", "Au", "Au", "Nb", "Nb", "Au", "Au", "Au", "Au", "Nb", "Nb", "Au", "Au", "Au", "Au"], "cartesian_positions_angstrom": [[-0.807, 1.31, -16.787], [-5.132, 4.911, -16.73], [-2.168, 3.792, -15.971], [-7.811, 3.862, -15.926], [-3.832, 0.291, -15.948], [-6.528, 0.276, -15.951], [-5.219, 2.832, -15.097], [-0.832, 6.353, -15.095], [-1.957, 1.192, -14.616], [-3.727, 5.219, -14.312], [-6.48, 5.347, -14.145], [-7.76, 1.748, -14.099], [-4.368, 2.476, -12.595], [-1.939, 5.956, -12.544], [-6.286, 6.022, -11.835], [-0.022, 2.388, -11.844], [-4.075, 0.057, -11.716], [-2.233, 3.583, -11.618], [-0.079, 7.19, -11.193], [-6.216, 3.566, -11.214], [-4.124, 0.014, -9.054], [-2.148, 3.614, -8.999], [-0.039, 7.189, -8.679], [-6.232, 3.585, -8.695], [-0.076, 2.441, -8.078], [-6.177, 6.056, -8.086], [-2.168, 5.968, -8.045], [-4.123, 2.341, -8.041], [-6.256, 6.019, -5.5], [-8.341, 2.408, -5.5], [-2.085, 6.019, -5.5], [-4.17, 2.408, -5.5], [-4.17, 7.223, -4.666], [-6.256, 3.612, -4.666], [0.0, 0.0, -4.666], [-2.085, 3.612, -4.666], [-4.17, 7.223, -2.112], [-6.256, 3.612, -2.112], [0.0, 0.0, -2.112], [-2.085, 3.612, -2.112], [-6.256, 6.019, -1.277], [-8.341, 2.408, -1.277], [-2.085, 6.019, -1.277], [-4.17, 2.408, -1.277], [-6.256, 6.019, 1.277], [-8.341, 2.408, 1.277], [-2.085, 6.019, 1.277], [-4.17, 2.408, 1.277], [-4.17, 7.223, 2.112], [-6.256, 3.612, 2.112], [0.0, 0.0, 2.112], [-2.085, 3.612, 2.112], [-4.17, 7.223, 4.666], [-6.256, 3.612, 4.666], [0.0, 0.0, 4.666], [-2.085, 3.612, 4.666], [-6.256, 6.019, 5.5], [-8.341, 2.408, 5.5], [-2.085, 6.019, 5.5], [-4.17, 2.408, 5.5], [-4.357, 2.429, 7.987], [-6.076, 6.142, 8.065], [-2.023, 5.869, 8.085], [-0.074, 2.308, 8.132], [-2.246, 3.463, 8.819], [-6.323, 3.718, 8.807], [-8.289, 7.034, 8.929], [-3.947, 0.079, 8.948], [-2.642, 1.415, 10.806], [-7.356, 4.142, 11.049], [-0.397, 2.142, 11.185], [-7.943, 7.237, 11.495], [-2.912, 5.625, 12.485], [-5.246, 1.886, 12.62], [-1.691, 0.456, 12.971], [-6.356, 3.846, 13.268], [-0.519, 2.876, 13.828], [-4.892, 6.283, 13.897], [-3.281, 2.776, 13.931], [-7.656, 6.356, 13.954], [-2.001, 5.272, 14.834], [-6.192, 1.622, 14.91], [-3.38, 0.56, 15.628], [-4.826, 4.155, 15.715], [-0.648, 0.687, 15.709], [-7.584, 4.214, 15.779], [-6.175, 6.658, 16.528], [-2.013, 3.132, 16.508], [-4.824, 2.005, 17.427], [-0.644, 5.733, 17.485], [-7.557, 2.056, 17.52], [-3.362, 5.668, 17.407], [-6.201, 4.575, 18.36], [-2.014, 0.968, 18.359], [-4.826, 7.096, 19.16], [-0.655, 3.579, 19.24], [-7.551, 7.16, 19.283], [-3.379, 3.517, 19.143], [-6.15, 2.51, 20.046], [-2.043, 6.125, 20.07], [-4.802, 4.963, 20.922], [-0.712, 1.427, 20.98], [-7.535, 5.01, 21.017], [-3.421, 1.381, 20.897]]}}], "notes_on_the_results": {"notes": ["in cells 1, 2, 3 and 4 the two interfaces together are rich in the semiconductor's anions, as the search could choose among a face's endings and add atoms; a real contact with fewer to draw on could have another barrier", "at electron barriers under 0.18 eV the Fermi level is inside r²SCAN's own conduction band, whose electrons may hold the barrier up", "the search could add or remove atoms at the chemical potentials given, as if from a reservoir, and the interface energy includes what that gained; had the two crystals been their only source, with pure elements left over, the same cells would give 1.33 J/m², or less if those elements reacted in turn", "the calculated gap is 0.2 to 0.4 eV narrower than the measured one"]}, "run_times": ["structure search with the learned potential PET-MAD, 5 runs (104 to 203 atoms): 529 to 882 s each on 16 vCPUs (AMD EPYC, Intel Xeon).", "r²SCAN relaxation in our DFT code, 3 runs (104 to 175 atoms): 125 to 2,263 s each on 16 vCPUs (AMD EPYC, Intel Xeon).", "r²SCAN single point in our DFT code (175 atoms): 277 s on 60 vCPUs (AMD EPYC).", "r²SCAN relaxation in our DFT code (203 atoms): 208 s on 60 vCPUs (Intel Xeon).", "r²SCAN single point in our DFT code, 2 runs (160 to 203 atoms): 192 to 271 s each on 60 vCPUs (AMD EPYC).", "r²SCAN single point in our DFT code (104 atoms): 332 s on 16 vCPUs (Intel Xeon)."]}